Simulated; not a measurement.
{"series": "Metals through monolayer 1H-MoS₂ with a 21.8° tilt boundary of pentagons and heptagons, with Mo–Mo bonds", "what_changes": "the metal", "about": "These values are gathered from the members' own records, and the series may have further members that aren't given here. A pair of members is compared in the methods that have both. The methods disagree on it if two put it in opposite orders, each by more than any stated margin, and it's otherwise too close to tell if one is within that margin. Signs are counted likewise. A percentage is null where the mean size is within the margin. Agreement between methods doesn't show that they're right.", "quantities": [{"quantity": "the barrier for one neutral atom to pass through, from where it lands on the upper face (0 where it falls into the opening; a low one can hide a deep trap, as it leaves out the energy to get away), in eV", "methods_and_checks": ["Plane-wave PAW DFT in our DFT code, on a neutral, free-standing sheet. r²SCAN+rVV10 (in TaS₂ and NbS₂, rev-vdW-DF2) relaxed the minima and paths, which the learned potential PET-MAD-S 1.6 proposed, and the other functionals are single points at its structures. The barriers are unchecked, as we found no measured one for a metal's passage through a known opening. Against related measurements, mostly on supported sheets or bulk crystals, r²SCAN+rVV10 missed two of our marks. Taking a top under the free atom's energy plus 0.3 eV as passable, it gave 4 of 5 reported outcomes (3 of them inferred with DFT's help), but not the only one that was blocked, Au at bilayer silica. For K on graphene it gave a binding 46% (0.46 eV) stronger, and a height just over 7% lower, than those on graphite, against marks of 25% and 7%. It met our marks on 6 bond lengths in graphene's holes (1.2% off on average; 4 are EXAFS fits of N-doped carbon powders) and on adatoms' sites and magnetism (5 of 6 right, but not Co's site). The search can miss a lower path or minimum. A second one, with other random starts and twice the effort, moved 5 of 58 random cases' barriers by over 0.1 eV: one down by 0.4 eV (53%), and four up by 8 to 14%. Another learned potential led DFT to a barrier over 0.1 eV lower in 2 of 27 (by 4 to 5%), and to such a deeper minimum in 1 of 28 (by 7% of its binding). Cells about twice as large moved 10 barriers by 0.05 eV on average (1.5% of their mean, but 45% of the smallest), and their binding energies by up to 7%, though the cases that depend most on the k-mesh weren't among them. In 4 cases VASP, on the same structures, differed by up to 0.02 eV in the barrier (at most 8%) and up to 0.13 eV in the binding energy (29% of that one)."], "members": [{"member": "Li", "r²SCAN+rVV10": 2.1, "HSE06+rVV10": 2.05, "rev-vdW-DF2": 1.89, "RPBE": 1.94}, {"member": "Na", "r²SCAN+rVV10": 4.71, "HSE06+rVV10": 4.59, "rev-vdW-DF2": 4.71, "RPBE": 4.94}, {"member": "Al", "note": "From above the atom can stop at a height of 2.0 Å, but a way that never rises more than 0.1 eV above that leads on to a minimum that is 0.46 eV lower, in r²SCAN+rVV10 on the coarser k-mesh, if the spin changes freely. So that minimum is taken as the landing. In r²SCAN+rVV10 the opening holds the atom 2.4 eV more tightly than the perfect sheet does, so getting away costs more than passing.", "r²SCAN+rVV10": 0.37, "HSE06+rVV10": 0.23, "rev-vdW-DF2": 0.35, "RPBE": 0.42}, {"member": "K", "r²SCAN+rVV10": 7.75, "HSE06+rVV10": 7.46, "rev-vdW-DF2": 7.6, "RPBE": 8.16}, {"member": "Ca", "note": "At the top an electronic state lies 0.06 eV under the one that the band followed. Its energy is given, though the structure isn't that state's own saddle.", "r²SCAN+rVV10": 5.38, "HSE06+rVV10": 5.2, "rev-vdW-DF2": 5.14, "RPBE": 5.53}, {"member": "Ti", "note": "In r²SCAN+rVV10 the cell's moment is 0 μB at the upper landing and 2 at the top, so the barrier assumes that the spin changes freely on the way. In r²SCAN+rVV10 the opening holds the atom 3.3 eV more tightly than the perfect sheet does, so getting away costs more than passing.", "r²SCAN+rVV10": 1.13, "HSE06+rVV10": 1.11, "rev-vdW-DF2": 1.04, "RPBE": 1.17}, {"member": "V", "note": "In r²SCAN+rVV10 the opening holds the atom 2.6 eV more tightly than the perfect sheet does, so getting away costs more than passing.", "r²SCAN+rVV10": 0.67, "HSE06+rVV10": 0.84, "rev-vdW-DF2": 0.38, "RPBE": 0.57}, {"member": "Cr", "note": "In r²SCAN+rVV10 the cell's moment is 4 μB at the upper landing and 0 at the top, so the barrier assumes that the spin changes freely on the way. In r²SCAN+rVV10 the opening holds the atom 2.0 eV more tightly than the perfect sheet does, so getting away costs more than passing.", "r²SCAN+rVV10": 0.93, "HSE06+rVV10": 1.06, "rev-vdW-DF2": 0.49, "RPBE": 0.74}, {"member": "Fe", "note": "In r²SCAN+rVV10 the opening holds the atom 2.4 eV more tightly than the perfect sheet does, so getting away costs more than passing.", "r²SCAN+rVV10": 0.84, "HSE06+rVV10": 0.91, "rev-vdW-DF2": 0.78, "RPBE": 0.91}, {"member": "Ni", "note": "In r²SCAN+rVV10 the cell's moment is 0 μB at the upper landing and 2 at the top, so the barrier assumes that the spin changes freely on the way. In r²SCAN+rVV10 the opening holds the atom 1.5 eV more tightly than the perfect sheet does, so getting away costs more than passing.", "r²SCAN+rVV10": 0.97, "HSE06+rVV10": 0.81, "rev-vdW-DF2": 1.08, "RPBE": 1.11}, {"member": "Cu", "note": "In r²SCAN+rVV10 the opening holds the atom 2.1 eV more tightly than the perfect sheet does, so getting away costs more than passing.", "r²SCAN+rVV10": 1.14, "HSE06+rVV10": 1.14, "rev-vdW-DF2": 1.17, "RPBE": 1.31}, {"member": "Zn", "note": "In r²SCAN+rVV10 the opening holds the atom 1.4 eV more tightly than the perfect sheet does, so getting away costs more than passing.", "r²SCAN+rVV10": 0.85, "HSE06+rVV10": 0.91, "rev-vdW-DF2": 0.79, "RPBE": 0.99}, {"member": "Ga", "note": "In r²SCAN+rVV10 the cell's moment is 3 μB at the upper landing and 1 at the top, so the barrier assumes that the spin changes freely on the way. In r²SCAN+rVV10 the opening holds the atom 1.4 eV more tightly than the perfect sheet does, so getting away costs more than passing.", "r²SCAN+rVV10": 0.4, "HSE06+rVV10": 0.34, "rev-vdW-DF2": 0.58, "RPBE": 0.62}, {"member": "Sr", "note": "In r²SCAN+rVV10 the cell's moment is 0 μB at the upper landing and 2 at the top, so the barrier assumes that the spin changes freely on the way.", "r²SCAN+rVV10": 7.17, "HSE06+rVV10": 6.91, "rev-vdW-DF2": 6.69, "RPBE": 7.14}, {"member": "Y", "r²SCAN+rVV10": 4.26, "HSE06+rVV10": 3.97, "rev-vdW-DF2": 4.11, "RPBE": 4.32}, {"member": "Zr", "note": "In r²SCAN+rVV10 the cell's moment is 2 μB at the upper landing and 0 at the top, so the barrier assumes that the spin changes freely on the way. In r²SCAN+rVV10 the opening holds the atom 3.8 eV more tightly than the perfect sheet does, so getting away costs more than passing.", "r²SCAN+rVV10": 2.06, "HSE06+rVV10": 1.77, "rev-vdW-DF2": 2.09, "RPBE": 2.19}, {"member": "Nb", "note": "In r²SCAN+rVV10 the opening holds the atom 3.9 eV more tightly than the perfect sheet does, so getting away costs more than passing.", "r²SCAN+rVV10": 1.14, "HSE06+rVV10": 1.01, "rev-vdW-DF2": 1.07, "RPBE": 1.23}, {"member": "Mo", "note": "In r²SCAN+rVV10 the opening holds the atom 3.6 eV more tightly than the perfect sheet does, so getting away costs more than passing.", "r²SCAN+rVV10": 0.62, "HSE06+rVV10": 0.49, "rev-vdW-DF2": 0.53, "RPBE": 0.67}, {"member": "Ru", "note": "In r²SCAN+rVV10 the cell's moment is 0 μB at the upper landing and 2 at the top, so the barrier assumes that the spin changes freely on the way. In r²SCAN+rVV10 the opening holds the atom 2.9 eV more tightly than the perfect sheet does, so getting away costs more than passing.", "r²SCAN+rVV10": 1.18, "HSE06+rVV10": 1.17, "rev-vdW-DF2": 1.1, "RPBE": 1.17}, {"member": "Rh", "note": "In r²SCAN+rVV10 the opening holds the atom 2.2 eV more tightly than the perfect sheet does, so getting away costs more than passing.", "r²SCAN+rVV10": 1.48, "HSE06+rVV10": 1.27, "rev-vdW-DF2": 1.46, "RPBE": 1.6}, {"member": "Pd", "r²SCAN+rVV10": 2.13, "HSE06+rVV10": 1.96, "rev-vdW-DF2": 2.09, "RPBE": 2.26}, {"member": "Ag", "r²SCAN+rVV10": 2.76, "HSE06+rVV10": 2.74, "rev-vdW-DF2": 2.64, "RPBE": 3.07}, {"member": "In", "r²SCAN+rVV10": 3.07, "HSE06+rVV10": 2.68, "rev-vdW-DF2": 3.24, "RPBE": 3.6}, {"member": "Sn", "r²SCAN+rVV10": 2.87, "HSE06+rVV10": 2.53, "rev-vdW-DF2": 2.94, "RPBE": 3.18}, {"member": "Sb", "note": "At the top an electronic state lies 0.06 eV under the one that the band followed. Its energy is given, though the structure isn't that state's own saddle.", "r²SCAN+rVV10": 2.36, "HSE06+rVV10": 2.04, "rev-vdW-DF2": 2.43, "RPBE": 2.58}, {"member": "Cs", "r²SCAN+rVV10": 8.19, "HSE06+rVV10": 7.0, "rev-vdW-DF2": 8.15, "RPBE": 8.86}, {"member": "Hf", "note": "In r²SCAN+rVV10 the opening holds the atom 4.2 eV more tightly than the perfect sheet does, so getting away costs more than passing.", "r²SCAN+rVV10": 1.56, "HSE06+rVV10": 1.34, "rev-vdW-DF2": 1.67, "RPBE": 1.74}, {"member": "Ta", "note": "In r²SCAN+rVV10 the opening holds the atom 4.6 eV more tightly than the perfect sheet does, so getting away costs more than passing.", "r²SCAN+rVV10": 0.97, "HSE06+rVV10": 0.81, "rev-vdW-DF2": 1.04, "RPBE": 1.09}, {"member": "W", "note": "A trap lies on the path, out of which the atom has to climb about 0.7 eV in r²SCAN+rVV10, more than the barrier from above. In r²SCAN+rVV10 the opening holds the atom 4.7 eV more tightly than the perfect sheet does, so getting away costs more than passing.", "r²SCAN+rVV10": 0.45, "HSE06+rVV10": 0.39, "rev-vdW-DF2": 0.41, "RPBE": 0.5}, {"member": "Re", "note": "In r²SCAN+rVV10 the opening holds the atom 4.5 eV more tightly than the perfect sheet does, so getting away costs more than passing. The program couldn't confirm that the top is a first-order saddle.", "r²SCAN+rVV10": 0.75, "HSE06+rVV10": 0.53, "rev-vdW-DF2": 0.73, "RPBE": 0.76}, {"member": "Ir", "note": "In r²SCAN+rVV10 the cell's moment is 3 μB at the upper landing and 1 at the top, so the barrier assumes that the spin changes freely on the way. In r²SCAN+rVV10 the opening holds the atom 3.2 eV more tightly than the perfect sheet does, so getting away costs more than passing.", "r²SCAN+rVV10": 1.11, "HSE06+rVV10": 0.99, "rev-vdW-DF2": 1.01, "RPBE": 1.1}, {"member": "Pt", "note": "In r²SCAN+rVV10 the opening holds the atom 2.3 eV more tightly than the perfect sheet does, so getting away costs more than passing.", "r²SCAN+rVV10": 1.6, "HSE06+rVV10": 1.36, "rev-vdW-DF2": 1.63, "RPBE": 1.75}, {"member": "Au", "r²SCAN+rVV10": 2.06, "HSE06+rVV10": 1.88, "rev-vdW-DF2": 2.13, "RPBE": 2.49}, {"member": "Pb", "r²SCAN+rVV10": 4.51, "HSE06+rVV10": 4.13, "rev-vdW-DF2": 4.44, "RPBE": 4.81}, {"member": "Bi", "r²SCAN+rVV10": 3.82, "HSE06+rVV10": 3.49, "rev-vdW-DF2": 3.73, "RPBE": 3.94}], "agreement": {"margin": 0.1, "all methods": {"on_each_member's_sign": {"agree": 35, "disagree": 0}, "on_each_pair's_order": {"agree": 520, "disagree": 12, "too_close_to_tell": 63}}, "HSE06+rVV10 against r²SCAN+rVV10": {"on_each_member's_sign": {"agree": 35, "disagree": 0}, "on_each_pair's_order": {"agree": 538, "too_close_to_tell": 55}, "mean_difference": -0.179, "mean_absolute_difference_as_percent_of_the_mean_size": 8.5, "mean_absolute_difference_in_changes_between_members_as_percent_of_their_mean_size": 9.9}, "rev-vdW-DF2 against r²SCAN+rVV10": {"on_each_member's_sign": {"agree": 35, "disagree": 0}, "on_each_pair's_order": {"agree": 547, "too_close_to_tell": 46}, "mean_difference": -0.058, "mean_absolute_difference_as_percent_of_the_mean_size": 4.7, "mean_absolute_difference_in_changes_between_members_as_percent_of_their_mean_size": 7.2}, "RPBE against r²SCAN+rVV10": {"on_each_member's_sign": {"agree": 35, "disagree": 0}, "on_each_pair's_order": {"agree": 550, "disagree": 0, "too_close_to_tell": 45}, "mean_difference": 0.146, "mean_absolute_difference_as_percent_of_the_mean_size": 7.3, "mean_absolute_difference_in_changes_between_members_as_percent_of_their_mean_size": 8.9}}}, {"quantity": "the atom's binding energy in the deepest minimum that was found at the opening with the sheet's atoms in their places, from the free atom (positive where it binds), in eV", "methods_and_checks": ["Plane-wave PAW DFT in our DFT code, on a neutral, free-standing sheet. r²SCAN+rVV10 (in TaS₂ and NbS₂, rev-vdW-DF2) relaxed the minima and paths, which the learned potential PET-MAD-S 1.6 proposed, and the other functionals are single points at its structures. The barriers are unchecked, as we found no measured one for a metal's passage through a known opening. Against related measurements, mostly on supported sheets or bulk crystals, r²SCAN+rVV10 missed two of our marks. Taking a top under the free atom's energy plus 0.3 eV as passable, it gave 4 of 5 reported outcomes (3 of them inferred with DFT's help), but not the only one that was blocked, Au at bilayer silica. For K on graphene it gave a binding 46% (0.46 eV) stronger, and a height just over 7% lower, than those on graphite, against marks of 25% and 7%. It met our marks on 6 bond lengths in graphene's holes (1.2% off on average; 4 are EXAFS fits of N-doped carbon powders) and on adatoms' sites and magnetism (5 of 6 right, but not Co's site). The search can miss a lower path or minimum. A second one, with other random starts and twice the effort, moved 5 of 58 random cases' barriers by over 0.1 eV: one down by 0.4 eV (53%), and four up by 8 to 14%. Another learned potential led DFT to a barrier over 0.1 eV lower in 2 of 27 (by 4 to 5%), and to such a deeper minimum in 1 of 28 (by 7% of its binding). Cells about twice as large moved 10 barriers by 0.05 eV on average (1.5% of their mean, but 45% of the smallest), and their binding energies by up to 7%, though the cases that depend most on the k-mesh weren't among them. In 4 cases VASP, on the same structures, differed by up to 0.02 eV in the barrier (at most 8%) and up to 0.13 eV in the binding energy (29% of that one)."], "members": [{"member": "Li", "r²SCAN+rVV10": 3.31, "HSE06+rVV10": 3.44, "rev-vdW-DF2": 3.1, "RPBE": 2.85}, {"member": "Na", "r²SCAN+rVV10": 2.95, "HSE06+rVV10": 3.06, "rev-vdW-DF2": 2.57, "RPBE": 2.29}, {"member": "Al", "r²SCAN+rVV10": 3.98, "HSE06+rVV10": 4.4, "rev-vdW-DF2": 3.5, "RPBE": 3.04}, {"member": "K", "r²SCAN+rVV10": 3.4, "HSE06+rVV10": 3.51, "RPBE": 2.6}, {"member": "Ca", "note": "At the top an electronic state lies 0.06 eV under the one that the band followed. Its energy is given, though the structure isn't that state's own saddle.", "r²SCAN+rVV10": 4.96, "HSE06+rVV10": 5.0, "rev-vdW-DF2": 4.28, "RPBE": 3.7}, {"member": "Ti", "r²SCAN+rVV10": 5.78, "HSE06+rVV10": 5.93, "rev-vdW-DF2": 6.01, "RPBE": 5.25}, {"member": "V", "r²SCAN+rVV10": 5.02, "HSE06+rVV10": 4.98, "rev-vdW-DF2": 5.2, "RPBE": 4.41}, {"member": "Cr", "r²SCAN+rVV10": 3.37, "HSE06+rVV10": 3.4, "rev-vdW-DF2": 3.44, "RPBE": 2.73}, {"member": "Fe", "r²SCAN+rVV10": 4.51, "HSE06+rVV10": 4.05, "rev-vdW-DF2": 4.52, "RPBE": 3.71}, {"member": "Ni", "r²SCAN+rVV10": 4.79, "HSE06+rVV10": 4.07, "rev-vdW-DF2": 4.84, "RPBE": 3.93}, {"member": "Cu", "r²SCAN+rVV10": 3.89, "HSE06+rVV10": 3.56, "rev-vdW-DF2": 3.29, "RPBE": 2.59}, {"member": "Zn", "r²SCAN+rVV10": 1.61, "HSE06+rVV10": 1.85, "rev-vdW-DF2": 0.88, "RPBE": 0.35}, {"member": "Ga", "r²SCAN+rVV10": 2.86, "HSE06+rVV10": 3.1, "rev-vdW-DF2": 2.71, "RPBE": 2.11}, {"member": "Sr", "r²SCAN+rVV10": 5.04, "HSE06+rVV10": 5.14, "rev-vdW-DF2": 4.28, "RPBE": 3.67}, {"member": "Y", "r²SCAN+rVV10": 6.63, "HSE06+rVV10": 7.09, "rev-vdW-DF2": 6.25, "RPBE": 5.44}, {"member": "Zr", "r²SCAN+rVV10": 6.72, "HSE06+rVV10": 7.42, "rev-vdW-DF2": 6.86, "RPBE": 5.92}, {"member": "Nb", "r²SCAN+rVV10": 6.51, "HSE06+rVV10": 7.01, "rev-vdW-DF2": 6.93, "RPBE": 5.82}, {"member": "Mo", "r²SCAN+rVV10": 4.8, "HSE06+rVV10": 5.14, "rev-vdW-DF2": 5.47, "RPBE": 4.26}, {"member": "Ru", "r²SCAN+rVV10": 5.7, "HSE06+rVV10": 5.6, "rev-vdW-DF2": 6.03, "RPBE": 4.76}, {"member": "Rh", "r²SCAN+rVV10": 5.15, "HSE06+rVV10": 4.93, "rev-vdW-DF2": 5.36, "RPBE": 4.14}, {"member": "Pd", "r²SCAN+rVV10": 4.0, "HSE06+rVV10": 3.57, "rev-vdW-DF2": 3.65, "RPBE": 2.56}, {"member": "Ag", "r²SCAN+rVV10": 2.49, "HSE06+rVV10": 2.53, "rev-vdW-DF2": 2.08, "RPBE": 1.33}, {"member": "In", "r²SCAN+rVV10": 2.87, "HSE06+rVV10": 3.09, "rev-vdW-DF2": 2.67}, {"member": "Sn", "r²SCAN+rVV10": 3.54, "HSE06+rVV10": 3.98, "rev-vdW-DF2": 3.4, "RPBE": 2.6}, {"member": "Sb", "note": "At the top an electronic state lies 0.06 eV under the one that the band followed. Its energy is given, though the structure isn't that state's own saddle.", "r²SCAN+rVV10": 1.98, "HSE06+rVV10": 2.59, "rev-vdW-DF2": 2.08, "RPBE": 1.16}, {"member": "Cs", "r²SCAN+rVV10": 3.64, "HSE06+rVV10": 3.78, "rev-vdW-DF2": 3.23, "RPBE": 2.73}, {"member": "Hf", "r²SCAN+rVV10": 6.99, "HSE06+rVV10": 7.43, "rev-vdW-DF2": 6.62, "RPBE": 5.74}, {"member": "Ta", "r²SCAN+rVV10": 7.68, "HSE06+rVV10": 8.37, "rev-vdW-DF2": 7.42, "RPBE": 6.33}, {"member": "W", "r²SCAN+rVV10": 6.57, "HSE06+rVV10": 7.36, "rev-vdW-DF2": 6.87, "RPBE": 5.53}, {"member": "Re", "note": "The program couldn't confirm that the top is a first-order saddle.", "r²SCAN+rVV10": 6.16, "HSE06+rVV10": 6.25, "rev-vdW-DF2": 6.28, "RPBE": 5.08}, {"member": "Ir", "r²SCAN+rVV10": 6.42, "HSE06+rVV10": 6.59, "rev-vdW-DF2": 6.5, "RPBE": 5.2}, {"member": "Pt", "r²SCAN+rVV10": 5.4, "HSE06+rVV10": 5.28, "rev-vdW-DF2": 5.25, "RPBE": 4.03}, {"member": "Au", "r²SCAN+rVV10": 2.56, "HSE06+rVV10": 2.56, "rev-vdW-DF2": 2.26, "RPBE": 1.34}, {"member": "Pb", "r²SCAN+rVV10": 3.49, "HSE06+rVV10": 3.95, "rev-vdW-DF2": 3.35, "RPBE": 2.52}, {"member": "Bi", "r²SCAN+rVV10": 1.87, "HSE06+rVV10": 2.51, "rev-vdW-DF2": 2.08, "RPBE": 1.09}]}]}